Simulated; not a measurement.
{"formula": "ZrNbRu2", "space_group": "P4/mmm", "property": "orbital make-up of the electronic states", "method": {"name": "r²SCAN, with Löwdin's projections of the states", "program": "our DFT code", "known_error": "In our tests on 61 crystals, our DFT code and VASP agreed within 0.05 eV on a centre and 1 point on a share nine times in ten, but another choice of orbitals often changes a share by 10 to 60% of itself, and typically moves a centre by 0.1 eV, or by 0.3 for an early metal's d and 0.7 for a metal's p."}, "notes": ["Our DFT code projects the states on free atoms' orbitals, made orthogonal by Löwdin's method, and our own script averages over energy, so counts and shares are approximate.", "A shell's centre is the mean energy of the middle 80% of its filled states, over all its element's atoms, and its marks are the means around their 10% and 90% points. Its count includes its share of the bonds, so a formally empty shell has one too.", "Energies are from the Fermi level, and states are counted down to −12 eV, or −17 for Zr 4d and Nb 4d. A shell may have gaps between its marks, so its centre is a mean and needn't be a level. Weight in a distant band can pull a mark far out, and the centre too.", "Densities of states are of both spins, and are converged to about 5%, except beside narrow peaks and in dips. Those at the Fermi level are averaged over about 0.1 eV, so beside a steep edge they take in its tail.", "The rest of the states lies in shells that aren't named, such as most elements' outer s, or in no orbital, as between the atoms. Most metals' empty p shells aren't projected on, so their neighbours' counts and shares take in part of that weight."], "caution": "The crystal's structure or ground state is in some doubt; see the notes after the results.", "structure": {"cell": {"a": 3.188, "c": 6.501}, "sites": [["Zr", "1a", 0, 0, 0], ["Nb", "1b", 0, 0, 0.5], ["Ru", "2h", 0.5, 0.5, 0.2591]], "relaxed_in": "r²SCAN", "starting_structure": "a calculated one from the Alexandria database"}, "values": {"filled_shells": {"Zr 4d": {"electrons_per_atom": 2.9, "centre_eV": -3.26, "lower_mark_eV": -5.0, "upper_mark_eV": -1.2}, "Nb 4d": {"electrons_per_atom": 4.0, "centre_eV": -3.48, "lower_mark_eV": -5.2, "upper_mark_eV": -1.0}, "Ru 4d": {"electrons_per_atom": 7.3, "centre_eV": -3.3, "lower_mark_eV": -4.9, "upper_mark_eV": -1.7}}, "states_at_the_fermi_level_per_eV_per_atom": 0.73, "mean_states_per_eV_per_atom_in_ranges_from_the_fermi_level": {"−1.5 to 0 eV": 0.36, "−0.3 to 0 eV": 0.55, "0 to 0.3 eV": 1.1, "0 to 1.5 eV": 1.48}, "shares_at_the_fermi_level_percent": {"Ru 4d": 47, "Nb 4d": 34, "Zr 4d": 12, "the rest": 7}, "states_at_the_fermi_level_per_eV_per_atom_of_its_element": {"Zr 4d": 0.36, "Nb 4d": 0.98, "Ru 4d": 0.69}}, "ground_state": {"method": "r²SCAN", "program": "our DFT code", "energy_above_hull_meV_per_atom": 56, "magnetic_order": "ferromagnetic", "kind_of_order_is_decided_in_this_method": false}, "notes_on_the_results": {"notes": ["Within 1.5 eV of the Fermi level the density of states, per eV and atom and averaged over about 0.1 eV, is highest (1.67) at +0.65 eV. Within 1.5 eV of the Fermi level it is lowest (0.22) at −0.65 eV.", "The remaining notes are on the crystal's structure and ground state.", "The magnetic order is undecided, since the lowest states are too close to rank with confidence. DFT often gives a metal weak moments that the real one lacks, so this one's may not be real."]}, "run_times": {"this_property": ["Our DFT code, r²SCAN single point with density of states (4 atoms, 726 k-points, 4,410-point k-mesh for the density of states, spin-polarised): 30 s on 4 vCPUs (AMD EPYC)."]}}